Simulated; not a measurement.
{"formula": "Ta2NiS5", "space_group": "Cmcm", "property": "an insulator's band gap by Slater's half-occupation idea, a semilocal stand-in for GW", "method": {"name": "the DFT-1/2 method, starting from the crystal as relaxed in r²SCAN+rVV10", "program": "VASP 6.6.1; Quantum ESPRESSO 7.5 for the free atoms' tabulated potentials", "run_in": "PBEsol-1/2", "in_general": "Ferreira, Marques and Teles's method (2008) adds to PBEsol the change in an atom's potential on losing half an electron, cut off to give the widest gap. It is self-consistent, without spin–orbit coupling. Against Tran and Blaha's measured gaps (2017), ours average 0.3 eV too wide for 32 semiconductors (at worst 1.0), and too narrow for five wide-gap oxides (0.5), seven wide-gap halides (1.0), and copper(I) oxide and halides (0.9). Quantum ESPRESSO's atomic code gives that change in the potential, and VASP the levels. Our own scripts trim the change, add it to the PAW data, choose the shells and radii, and find the band edges.", "caveats": ["Its base functional and its rule for d shells were kept here partly because the alternatives overshot measured gaps further, and this crystal may have been among those compared."]}, "caution": "Some of these results are doubtful; see the notes after them.", "structure": {"cell": {"a": 3.415, "b": 12.221, "c": 15.107}, "sites": [["Ni", "4c", 0, 0.2003, 0.25], ["Ta", "8f", 0, 0.2777, 0.6092], ["S", "4c", 0, 0.8196, 0.25], ["S", "8f", 0, 0.0862, 0.1368], ["S", "8f", 0, 0.3512, 0.0493]], "relaxed_in": "r²SCAN+rVV10", "starting_structure": "a calculated one from the Materials Project"}, "values": {"band_gap_in_PBEsol-1/2_in_eV": 0.51, "excess_of_the_least_direct_gap_over_the_band_gap_in_PBEsol-1/2_in_eV": 0}, "notes_on_the_results": {"notes": ["Band gap in PBEsol-1/2, by VASP, on the structure that r²SCAN+rVV10 gave: 0.51 eV, direct, at Γ. The crystal's ground state gave it no gap, and this method can open one in a real semimetal too, since it overshoots most semiconductors' gaps and leaves out spin–orbit coupling. In our tests it gave two of four real semimetals about 0.6 eV.", "In plain PBEsol, the valence top's projection on the atoms' orbitals is 47% Ta d, 20% S p, 17% Ni d and 11% Ta s. Half an electron was taken from each of S 3p and Ni 3d.", "The radii were scanned on a coarser k-mesh, where plain PBEsol gives no gap. Each shell was scanned with the other kept shells corrected. With S 3p's potential cut off at 1.29, 1.51 and 1.76 Å, the gap is 0.44, 0.50 and 0.50 eV, against 0.03 without it, so 1.62 Å was taken, at the peak of a curve through those. With Ni 3d's potential cut off at 2.05, 2.40 and 2.80 Å, the gap is 0.45, 0.51 and 0.43 eV, against 0.08 without it, so 2.37 Å was taken, at the peak of a curve through those. With Ta 5d's potential cut off at 0.52, 0.60 and 0.71 Å, the gap is 0.50, 0.50 and 0.49 eV, against 0.51 without it, so it was left out.", "With the correction, the projection is 56% Ni d, 30% S p and 12% Ta d at the valence top, and 61% Ta d, 13% S p and 10% Ni d at the conduction bottom.", "Band gap in r²SCAN+rVV10 itself, by our DFT code in the ground state: none, or under 0.05 eV, as the valence and conduction bands touch or nearly do. The valence bands' top is at a point near k = (0.01, 0.03, 0), and the conduction bands' bottom at a point near k = (0, 0.07, 0.33). The bands cross or nearly do, for instance at a point near k = (0.01, 0.03, 0). Here k is in the reciprocal axes of the conventional cell."], "on_the_method": {"caveats": ["The crystal's ground state gave it no gap, and this method can open one in a real semimetal too, since it overshoots most semiconductors' gaps and leaves out spin–orbit coupling. In our tests it gave two of four real semimetals about 0.6 eV."]}}, "run_times": {"this_calculation": ["VASP, PBEsol-1/2 ground state and band-edge search, with the coarser runs that choose the correction (16 atoms, 96 k-points): 67 min on 16 vCPUs (AMD EPYC)."]}}